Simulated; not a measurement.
{"formula": "Ba2AuZn3Ge4", "space_group": "P-4m2", "property": "optical response and colour of a metal", "method": {"name": "r²SCAN", "program": "dft", "known_error": "In our tests on 21 metals, its reflectance near 633 nm missed the measured one by 4 percentage points in the median, but by 19 to 28 in copper, TiN and AuAl₂, and in an earlier test by 38 in VN."}, "notes": ["The spectrum is that of independent particles, without local fields or spin–orbit coupling. The free electrons' damping isn't calculated, but taken as 0.1 eV. The transitions between bands are smeared by 0.1 eV, and their lifetimes, which would smooth peaks and dips, are left out.", "A reflectance is a flat surface's at normal incidence, and the colour is that of its mirror reflection in daylight. They and ε are means over polarisations. The film is free-standing and has that mean ε, and the sunlight is AM1.5G. The sphere is far smaller than the wavelength, and a value for a range is a mean over photon energy. The dip is the lowest clear local minimum from 390 to 750 nm, and its place is only rough.", "The lowest plasmon is taken as the first energy at which ε₁ rises through zero with an ε₂ under 2, or under 5 if that zero is sharp. The strongest peak of energy loss can lie far higher. Over 8 eV ε₁ often grazes zero, so the plasmon can be many eV wide, and another zero could have counted. Its energy hasn't been tested against measurement."], "values": {"unscreened_plasma_energy_of_free_electrons_eV": 4.09, "least_unscreened_plasma_energy_over_polarisations_eV": 3.08, "polarisation_of_plasmon_and_onset": "across c", "lowest_plasmon_eV": 12.1, "interband_onset_eV": null, "reflectance_percent": {"450 nm": 54, "550 nm": 49, "633 nm": 47, "650 nm": 46}, "permittivity_at_633_nm": {"ε1": 5.0, "ε2": 17}, "dip_in_reflectance": {"wavelength_nm": 700, "reflectance_percent": 44}, "interband_ε2": {"0.5 eV": 78, "0.75 eV": 49, "1 eV": 26, "1.25 eV": 12, "1.5 eV": 8.9, "2 eV": 17, "3 eV": 15, "5 eV": 7.0}, "colour_CIELAB": {"L*": 75, "a*": 1, "b*": -4, "C*": 5}, "sunlight_absorbed_by_an_opaque_piece_percent": 41, "daylight_through_a_10_nm_film_percent": 26, "width_of_hyperbolic_range_eV": 0.02, "absorption_of_a_small_sphere_in_water_um2_per_um3": {"400 to 700 nm": 15, "700 to 1350 nm": 7.9}, "mean_interband_ε2_from_800_to_2500_nm": 31}, "structure": {"cell": {"a": 4.527, "c": 10.69}, "sites": [["Ba", "2g", 0, 0.5, 0.2496], ["Au", "1a", 0, 0, 0], ["Zn", "1b", 0.5, 0.5, 0], ["Zn", "2g", 0, 0.5, 0.6274], ["Ge", "1c", 0.5, 0.5, 0.5], ["Ge", "1d", 0, 0, 0.5], ["Ge", "2g", 0, 0.5, 0.8704]], "relaxed_in": "r²SCAN", "starting_structure": "a calculated one from the Alexandria database"}, "ground_state": {"method": "r²SCAN", "program": "dft", "energy_above_hull_meV_per_atom": 41, "magnetic_order": "none"}, "notes_on_the_results": {"notes": ["The free electrons' plasma energy is 4.09 eV (4.5 across c and 3.1 along c). The plasmon is given for light polarised across c, where the crystal conducts best. That polarisation's ε₁ first rises through zero at 1.77 eV, but with an ε₂ of 11 that is too damped to count as a plasmon. The lowest zero that is sharp, or has little loss, is the plasmon at 12.10 eV.", "Up to 8 eV, the mean ε₂ of the transitions between bands has a local peak of 19 at 2.6 eV. For light polarised across c, the ε₂ of the transitions between bands is already over 1 at 0.3 eV, the lowest energy that is looked at, so no onset is given. A clear window, in which it stays under 1 just above the plasmon, is looked for only where the plasmon lies under 5 eV.", "At 633 nm, depending on the polarisation, it reflects 46% across c and 49% along c, a contrast of 3 points.", "Between 0.5 and 5 eV, a small sphere of it in water absorbs with its most prominent peak at 1.67 eV, where its cross-section for each volume is 14 μm² per μm³ and ε is −3.4 + 9.9i for the polarisation that absorbs most. By 5 eV that cross-section has risen further, to 76. The sphere's plasmon needs ε₁ near −3.5 and a small ε₂.", "From 1.29 eV to 1.77 eV, ε₁ is negative for one polarisation and positive for another, and that is the widest of several such stretches. But to count as hyperbolic it has to be larger in size than ε₂ in both, and no such range is 0.05 eV wide. Within that stretch it comes nearest at 1.48 eV, where ε is −11 + 11i across c and 7.5 + 7.0i along c."]}, "run_times": {"this_property": ["r²SCAN single point with independent-particle optics (10 atoms, 256 k-points, 128-point k-mesh for the optics, 141 bands, k·p interpolation between the k-points): 1.9 min on 4 vCPUs (AMD EPYC)."]}}